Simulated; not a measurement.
{"material": "amorphous Dy₂O₃ on 4H-SiC", "family": "amorphous insulators on GaN and silicon carbide", "design": {"channel": "4H-SiC", "host": "Dy", "guest": null, "share": 0.3, "nitrogen": 0}, "what": "one cell of amorphous Dy₂O₃", "formula": "Dy38O57", "method": "Quenched from the melt with the learned potential PET-MAD, which also gave the vibrations, and relaxed with its cell in r²SCAN (our DFT code). The gap with vibrations is from one snapshot, so its difference from the gap at rest is noisy. A gap is at Γ. It passes over one filled level for every 20 anions, and up to as many empty ones that are spread over fewer than ten atoms. The optical permittivity is from r²SCAN in VASP.", "check_against_measurements": {"summary": "Barriers for holes were compared with 18 photoemission values from three groups, mostly of simple oxides on GaN. A change of insulator within one group's values was 0.63 eV off, against 1.03 eV for predicting no change, but among the metal oxides alone it was hardly better than predicting no change. Barriers for electrons failed the same check (1.6 eV off, no better than no change), and oxynitrides, the interface's own dipole and the other properties are unchecked.", "properties": {"barrier for holes": {"bar": "missed, with an error in a change of 0.63 eV, where 0.5 was allowed and predicting no change gives 1.03", "least_change_taken_as_resolved": "0.65 eV"}}, "failed": {"barrier for electrons": "an error in a change of 1.63 eV, against a bar of 0.50 and 1.60 for predicting no change"}}, "known_limit": "Against 12 measured cases on GaN and SiC, ten of this method's conduction edges were within about 0.8 eV, as often high as low. MgO's was about 3 eV too low, and that of an oxide of Al and Ti 1.5 eV too high. So a change in the barrier for electrons between insulators was no better than predicting none. Where our DFT code holds a lanthanide's 4f shell in the core, it uses pslibrary's PAW files with an added f projector. That projector was set by agreement with VASP, so a repeat in VASP isn't wholly independent.", "caveats": ["The learned potential treated Dy as Y. DFT has Dy with its 4f shell in the core, so the edges leave out any 4f levels.", "By our own rule, a cell is partly crystallised if its cations' strongest Bragg peak is over half a perfect crystal's. Glassy ones have 0.15 to 0.4 of it, and some lie between.", "The hybrid's gaps of these glasses can miss those of real films by about 2 eV either way. Silica's is 9.9 eV against a measured 8.9 (Afanas'ev and Stesmans, 2000), and MgO's barriers on GaN are 2.3 eV for holes and 0.1 for electrons, against a measured 1.2 and 2.8 (Supardan and colleagues, 2019)."], "quench_ps": 13.8, "partly_crystallised": false, "density_g_cm3": 7.949, "optical_permittivity_zz": 3.702, "gap_ev": {"r2scan": 3.838, "hse06": 4.826, "dielectric_dependent_pbe0": 5.737, "dielectric_dependent_pbe0_with_vibrations": 5.441}, "cations": {"Dy": {"anions_around": 6.079, "median_bond_angstrom": 2.277}}, "largest_force_left_ev_angstrom": 0.012, "structure_from_learned_potential": {"lattice_angstrom": [[11.501, 0.0, 0.0], [0.0, 11.501, 0.0], [0.0, 0.0, 11.501]], "sites_fractional": [["Dy", 0.1315, 0.718, 0.9931], ["Dy", 0.4203, 0.768, 0.8044], ["O", 0.3293, 0.2832, 0.0753], ["Dy", 0.9623, 0.1474, 0.2244], ["O", 0.695, 0.6358, 0.5234], ["O", 0.5881, 0.7587, 0.175], ["O", 0.5463, 0.0091, 0.2894], ["Dy", 0.1974, 0.2557, 0.7633], ["O", 0.0941, 0.2599, 0.1543], ["Dy", 0.9051, 0.2498, 0.9251], ["O", 0.5547, 0.1572, 0.8078], ["O", 0.9676, 0.9506, 0.8068], ["Dy", 0.9352, 0.9414, 0.9991], ["O", 0.9681, 0.1308, 0.4208], ["O", 0.7942, 0.1335, 0.8199], ["O", 0.3093, 0.0937, 0.8774], ["O", 0.561, 0.9051, 0.7633], ["O", 0.8405, 0.3809, 0.77], ["O", 0.1616, 0.4832, 0.2535], ["Dy", 0.2174, 0.1293, 0.0342], ["Dy", 0.6002, 0.7134, 0.3662], ["O", 0.322, 0.6025, 0.8595], ["Dy", 0.1662, 0.9609, 0.8014], ["O", 0.6078, 0.3015, 0.1102], ["Dy", 0.1954, 0.613, 0.6961], ["O", 0.8671, 0.1146, 0.0625], ["Dy", 0.9586, 0.7822, 0.6877], ["O", 0.3601, 0.3523, 0.8362], ["O", 0.1096, 0.5297, 0.9982], ["Dy", 0.9014, 0.9235, 0.4023], ["Dy", 0.4219, 0.0546, 0.7169], ["Dy", 0.4875, 0.9228, 0.1264], ["Dy", 0.1827, 0.8984, 0.2256], ["Dy", 0.3812, 0.0777, 0.3582], ["O", 0.3864, 0.4327, 0.3465], ["O", 0.123, 0.7618, 0.7974], ["O", 0.7368, 0.1503, 0.583], ["Dy", 0.5254, 0.6495, 0.028], ["O", 0.0222, 0.2189, 0.6484], ["O", 0.6036, 0.4022, 0.8596], ["O", 0.866, 0.4102, 0.4895], ["Dy", 0.731, 0.4339, 0.1601], ["Dy", 0.2574, 0.3259, 0.2562], ["Dy", 0.3145, 0.5972, 0.2616], ["O", 0.5661, 0.8377, 0.5086], ["O", 0.2177, 0.732, 0.1631], ["O", 0.088, 0.202, 0.9055], ["Dy", 0.3752, 0.8292, 0.5187], ["O", 0.5528, 0.3831, 0.6129], ["O", 0.2522, 0.9414, 0.4058], ["O", 0.7758, 0.0482, 0.3398], ["O", 0.7047, 0.5904, 0.0415], ["O", 0.7983, 0.9002, 0.5888], ["Dy", 0.495, 0.2558, 0.9652], ["Dy", 0.7578, 0.5312, 0.8681], ["Dy", 0.1332, 0.0922, 0.5073], ["O", 0.005, 0.9574, 0.2372], ["O", 0.3186, 0.0205, 0.1749], ["O", 0.3978, 0.5377, 0.1016], ["O", 0.7523, 0.8853, 0.0126], ["O", 0.3179, 0.8896, 0.7043], ["Dy", 0.0131, 0.4539, 0.1404], ["Dy", 0.6754, 0.2758, 0.7211], ["Dy", 0.6643, 0.007, 0.8916], ["Dy", 0.5485, 0.4023, 0.4239], ["Dy", 0.6687, 0.145, 0.1995], ["O", 0.8803, 0.5571, 0.2263], ["O", 0.3694, 0.66, 0.6323], ["O", 0.8641, 0.4102, 0.0137], ["O", 0.1379, 0.9411, 0.0017], ["O", 0.2407, 0.1964, 0.3877], ["O", 0.028, 0.9365, 0.5663], ["O", 0.4326, 0.8094, 0.9854], ["O", 0.5657, 0.0731, 0.041], ["Dy", 0.8099, 0.2415, 0.4306], ["Dy", 0.894, 0.0664, 0.6668], ["Dy", 0.2806, 0.4571, 0.9777], ["Dy", 0.469, 0.4878, 0.7456], ["O", 0.8182, 0.6853, 0.7657], ["O", 0.4534, 0.0428, 0.5291], ["O", 0.4076, 0.7191, 0.369], ["O", 0.573, 0.6423, 0.8134], ["O", 0.8035, 0.7687, 0.3345], ["O", 0.6589, 0.523, 0.3218], ["Dy", 0.7948, 0.7325, 0.1385], ["Dy", 0.9751, 0.415, 0.6418], ["O", 0.8276, 0.2828, 0.2439], ["Dy", 0.6357, 0.0156, 0.4751], ["O", 0.0182, 0.6181, 0.5978], ["Dy", 0.6726, 0.7604, 0.6609], ["Dy", 0.839, 0.5817, 0.4145], ["O", 0.6147, 0.2326, 0.374], ["O", 0.9615, 0.7592, 0.0501], ["O", 0.2364, 0.1046, 0.663], ["O", 0.1525, 0.4336, 0.713]]}, "structure_after_r2scan": {"lattice_angstrom": [[11.549, -0.436, -0.818], [-0.436, 11.098, 0.232], [-0.818, 0.232, 11.629]], "sites_fractional": [["Dy", 0.1703, 0.7151, 0.9683], ["Dy", 0.4317, 0.7706, 0.7942], ["O", 0.313, 0.2743, 0.0561], ["Dy", 0.9975, 0.1487, 0.2341], ["O", 0.7616, 0.685, 0.5549], ["O", 0.5277, 0.7224, 0.192], ["O", 0.522, 0.9714, 0.297], ["Dy", 0.1833, 0.2549, 0.7298], ["O", 0.0543, 0.3137, 0.137], ["Dy", 0.9394, 0.2773, 0.9619], ["O", 0.5423, 0.1548, 0.8243], ["O", 0.9747, 0.9534, 0.7853], ["Dy", 0.9475, 0.9139, 0.9627], ["O", 0.9903, 0.1201, 0.4243], ["O", 0.7972, 0.1334, 0.8652], ["O", 0.2774, 0.0959, 0.8428], ["O", 0.5645, 0.9193, 0.7498], ["O", 0.8379, 0.3946, 0.8023], ["O", 0.1868, 0.5081, 0.2437], ["Dy", 0.197, 0.113, 0.0014], ["Dy", 0.6128, 0.7199, 0.3774], ["O", 0.3031, 0.6351, 0.865], ["Dy", 0.1562, 0.9468, 0.7557], ["O", 0.6001, 0.3089, 0.126], ["Dy", 0.1873, 0.6335, 0.6802], ["O", 0.0091, 0.0835, 0.053], ["Dy", 0.9324, 0.7713, 0.6733], ["O", 0.3545, 0.3549, 0.8168], ["O", 0.0956, 0.5311, 0.9751], ["Dy", 0.8878, 0.9299, 0.4232], ["Dy", 0.4067, 0.0622, 0.6975], ["Dy", 0.4424, 0.8976, 0.1304], ["Dy", 0.1574, 0.8808, 0.1983], ["Dy", 0.381, 0.0816, 0.3319], ["O", 0.398, 0.406, 0.3283], ["O", 0.1047, 0.7517, 0.7816], ["O", 0.7234, 0.1801, 0.5968], ["Dy", 0.5253, 0.6398, 0.0291], ["O", 0.9853, 0.2367, 0.644], ["O", 0.6008, 0.4056, 0.868], ["O", 0.847, 0.4106, 0.5052], ["Dy", 0.7467, 0.4333, 0.1831], ["Dy", 0.2477, 0.3314, 0.218], ["Dy", 0.3584, 0.597, 0.2406], ["O", 0.5708, 0.8326, 0.5196], ["O", 0.2797, 0.7591, 0.1391], ["O", 0.1026, 0.2633, 0.8895], ["Dy", 0.3833, 0.809, 0.5039], ["O", 0.5492, 0.3817, 0.6163], ["O", 0.2576, 0.905, 0.3745], ["O", 0.7543, 0.0552, 0.3799], ["O", 0.7093, 0.6045, 0.0651], ["O", 0.7938, 0.932, 0.6048], ["Dy", 0.4839, 0.2597, 0.9684], ["Dy", 0.757, 0.5418, 0.8965], ["Dy", 0.1523, 0.0279, 0.4643], ["O", 0.006, 0.9413, 0.2819], ["O", 0.2977, 0.0171, 0.1564], ["O", 0.3839, 0.5175, 0.0727], ["O", 0.7784, 0.8932, 0.0304], ["O", 0.3086, 0.8787, 0.6823], ["Dy", 0.0227, 0.5156, 0.139], ["Dy", 0.6699, 0.2795, 0.7479], ["Dy", 0.6372, 0.9939, 0.9262], ["Dy", 0.5585, 0.3834, 0.4278], ["Dy", 0.6438, 0.1404, 0.2259], ["O", 0.898, 0.5713, 0.2538], ["O", 0.3689, 0.6484, 0.6369], ["O", 0.8547, 0.4269, 0.0384], ["O", 0.1471, 0.9143, 0.9648], ["O", 0.1961, 0.1617, 0.3121], ["O", 0.0427, 0.9008, 0.5645], ["O", 0.4953, 0.8314, 0.9679], ["O", 0.5492, 0.0679, 0.0598], ["Dy", 0.853, 0.2287, 0.4549], ["Dy", 0.8679, 0.0905, 0.7081], ["Dy", 0.2469, 0.4391, 0.936], ["Dy", 0.4666, 0.4846, 0.7285], ["O", 0.8272, 0.717, 0.8128], ["O", 0.4311, 0.0343, 0.5186], ["O", 0.4304, 0.6718, 0.4013], ["O", 0.5772, 0.6461, 0.8083], ["O", 0.7947, 0.7761, 0.3315], ["O", 0.6679, 0.5257, 0.3458], ["Dy", 0.8331, 0.746, 0.1597], ["Dy", 0.9547, 0.4276, 0.6718], ["O", 0.8263, 0.2565, 0.2586], ["Dy", 0.6229, 0.0272, 0.497], ["O", 0.9996, 0.614, 0.5892], ["Dy", 0.6748, 0.7778, 0.6831], ["Dy", 0.8541, 0.5908, 0.4332], ["O", 0.5577, 0.1997, 0.3688], ["O", 0.007, 0.7507, 0.0865], ["O", 0.227, 0.1145, 0.6201], ["O", 0.1478, 0.4495, 0.7218]]}, "run_times": ["r²SCAN and HSE06 on the channel's crystal in our DFT code (8 atoms): 8 s on 16 vCPUs (Intel Xeon).", "melt, quench and vibrations of the glass with PET-MAD, 6 runs (95 atoms): 777 to 1,627 s each on 4 vCPUs (Intel Xeon).", "r²SCAN relaxation of the glass in our DFT code, 6 runs (95 atoms): 201 to 545 s each on 16 vCPUs (AMD EPYC, Intel Xeon).", "levels of the glass in our DFT code, once with HSE06 and twice with dielectric-dependent PBE0, 6 runs (95 atoms): 200 to 329 s each on 16 vCPUs (AMD EPYC).", "melt and quench of the insulator on the channel with PET-MAD, 10 runs (270 atoms): 883 to 2,209 s each on 16 vCPUs (AMD EPYC, Intel Xeon).", "r²SCAN relaxation of the stack in our DFT code, 10 runs (366 atoms): 248 to 1,068 s each on 16 vCPUs (AMD EPYC, Intel Xeon)."]}